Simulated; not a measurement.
{"material": "amorphous Co₃₈Fe₃₈B₂₄", "nominal_atomic_percent": {"B": 24.0, "Co": 38.0, "Fe": 38.0}, "how_its_cells_were_made": "The learned potential PET-OMat-S 1.0 cooled 4 melts of about 100 atoms (starting temperature 2500 to 2800 K) at 69 to 76 K/ps, with its pressure corrected to DFT's, to 45% of their starting temperature, and then to 300 K in a few ps. VASP, in r²SCAN at one k-point, with collinear spin from a ferromagnetic start, then relaxed each glass's atoms and volume at 0 K. So fast a quench leaves more disorder than a real glass has, and the composition may really crystallise or unmix.", "cell": "Number 3 of 4. One cell's values scatter about the glass's.", "atoms_in_the_cell": {"B": 24, "Co": 38, "Fe": 38}, "structure": {"method": "A learned potential's quench, relaxed in r²SCAN by VASP.", "cubic_cell_side_angstrom": 9.989, "positions_angstrom": {"B": [[7.15, 6.53, 8.83], [3.66, 2.25, 2.72], [0.07, 6.7, 9.82], [2.07, 0.63, 8.92], [8.7, 2.68, 9.15], [0.52, 7.59, 2.83], [7.77, 3.19, 2.61], [4.08, 0.01, 4.96], [7.76, 1.48, 2.1], [9.16, 8.51, 6.7], [4.39, 9.14, 7.89], [0.77, 3.38, 1.38], [5.65, 8.83, 2.54], [0.97, 9.35, 6.4], [7.04, 9.8, 9.55], [8.64, 3.47, 5.4], [6.08, 3.82, 7.17], [2.55, 5.26, 3.14], [2.51, 2.4, 6.06], [9.91, 0.64, 4.09], [6.94, 8.13, 3.43], [9.17, 1.34, 8.14], [8.08, 4.96, 2.3], [7.28, 0.93, 5.73]], "Co": [[3.61, 4.96, 8.79], [1.98, 3.38, 2.96], [4.17, 3.2, 6.95], [3.9, 6.28, 4.29], [3.81, 7.27, 8.94], [9.63, 8.13, 1.16], [5.57, 5.75, 7.69], [8.57, 6.87, 3.07], [3.19, 2.23, 8.9], [2.33, 1.66, 1.29], [4.67, 7.62, 6.54], [1.18, 9.84, 0.48], [2.36, 3.97, 0.36], [6.5, 6.64, 4.93], [7.63, 4.82, 6.44], [3.63, 5.63, 1.42], [7.71, 9.85, 7.67], [6.17, 0.34, 3.94], [2.58, 4.25, 5.12], [4.49, 8.01, 1.21], [8.24, 1.89, 4.11], [1.87, 0.58, 4.93], [1.58, 6.17, 8.57], [4.92, 8.33, 4.26], [1.84, 3.77, 7.62], [7.2, 4.44, 4.05], [7.33, 2.26, 7.48], [5.36, 3.52, 9.05], [0.87, 7.31, 6.65], [3.48, 0.68, 6.89], [8.86, 6.65, 5.41], [8.83, 3.42, 1.01], [0.64, 2.12, 9.56], [5.66, 9.86, 6.3], [5.91, 8.34, 8.87], [8.39, 8.1, 9.11], [9.49, 3.27, 7.38], [8.47, 9.6, 2.82]], "Fe": [[9.64, 4.2, 3.5], [2.7, 7.51, 2.75], [0.11, 8.61, 4.65], [7.14, 8.15, 1.16], [0.18, 4.54, 9.45], [6.2, 2.64, 5.36], [5.88, 2.31, 2.84], [7.75, 8.95, 5.14], [4.54, 2.29, 0.85], [0.37, 4.93, 6.06], [2.34, 8.72, 7.95], [8.78, 0.51, 0.43], [7.52, 4.4, 8.86], [6.04, 0.31, 1.26], [5.12, 4.81, 5.52], [4.42, 4.17, 3.19], [1.95, 7.64, 0.47], [2.97, 6.03, 6.63], [9.13, 6.19, 7.93], [5.97, 6.34, 2.6], [3.96, 2.01, 4.67], [1.19, 6.28, 4.29], [8.24, 5.99, 0.57], [0.64, 2.63, 5.04], [1.23, 1.39, 7.28], [6.32, 4.24, 1.36], [0.74, 5.69, 1.78], [5.41, 1.0, 8.55], [7.19, 7.51, 6.98], [6.95, 2.09, 0.11], [0.04, 1.66, 2.3], [9.32, 0.69, 6.07], [3.76, 0.12, 2.78], [2.65, 8.33, 5.25], [1.28, 9.54, 2.73], [5.59, 6.07, 0.1], [3.71, 9.83, 9.91], [0.14, 9.48, 8.39]]}}, "density": {"method": "The volume that VASP's r²SCAN gave after the learned potential's quench.", "known_error": "Against 31 measured amorphous metals it was 3% high on average, and its root-mean-square error in a change was 9%.", "g_per_cm3": 7.7}}